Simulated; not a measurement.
{"material": "amorphous SiO₂/largely crystalline HfO₂ with an oxide layer of 75% La and 25% Ac", "family": "dipole layers between amorphous silica and largely crystalline hafnia", "design": {"dopant": "Ac", "codopant": "La", "share": 75}, "added_cations_1e14_per_cm2": {"Ac": 1.81, "La": 5.44}, "method": "Learned potentials made this structure. NEP89 quenched the two films, and PET-MAD relaxed them, and then, with every mass set to 25 u, melted the middle of the stack at 5000 K, held it at 3200 K for 4.5 ps, cooled it to 1400 K in 9 ps and then to 100 K, and relaxed it. r²SCAN at 500 eV (PAW, Γ point, dipole correction) then relaxed it for up to 12 steps, towards 0.12 eV/Å. Atoms tagged 0 stayed where the potentials put them, and those tagged 2 moved as one body. The undoped stacks' and crystalline oxides' values were calculated beforehand in the DFT code, with the same PAW files. A threshold shift is the vacuum step of a blank, which is the same stack with a layer of HfO₂, less this stack's.", "check_against_measurements": "This method missed its check: for six elements, differences between mean shifts were 0.32 V off, where 0.25 was allowed and predicting no change gives 0.44. That supports a large change's direction, and not its size. The other quantities are unchecked. No measured shift was compared for Ac.", "limits": "There is no silicon channel, gate metal or fixed charge, and the layer was put at the interface by hand. The potentials have no explicit long-range electrostatics. PET-MAD's energies favour large dipoles more than r²SCAN's do, so it probably exaggerates differences between layers. The slab's free faces can set its gap. The melt's height is fixed by an assumed volume for each oxide, which the added thickness mostly repeats.", "note": "This is one small glass. Its step scatters from glass to glass by 0.6 to 1.2 V, depending on the layer, so only the mean of many is a prediction. A state's shares are as the DFT code divides it among the atoms, and another division would give other shares.", "zero_of_the_shifts": "The blank only adds HfO₂ to HfO₂, which should shift nothing, yet its vacuum step lies 0.26 ± 0.05 V from that of the stack with no layer, for an unknown cause. So the zero of these shifts is unsure by about that much, and those from the blank were mostly more negative than the measured ones.", "threshold_shift_of_all_cells_V": {"mean": -0.598, "standard_error": 0.068, "cells": 128, "mean_from_the_stack_with_no_layer": -0.333}, "r2SCAN": {"vacuum_step_hafnia_less_silica_eV": -0.721, "slab_gap_eV": 4.094, "highest_filled_state_shares": {"O": 0.88, "Si": 0.0, "Hf": 0.01, "Ac": 0.07, "La": 0.04}, "lowest_empty_state_shares": {"O": 0.39, "Si": 0.0, "Hf": 0.61, "Ac": 0.0, "La": 0.0}, "threshold_shift_V": 0.174, "largest_force_left_eV_per_angstrom": 0.107, "dopants": {"Ac": {"effective_coordination_number": 5.42, "oxygen_bond_angstrom": 2.503, "share_of_its_oxygens_on_Si": 0.5, "share_of_its_oxygens_on_Hf": 0.4}, "La": {"effective_coordination_number": 5.41, "oxygen_bond_angstrom": 2.455, "share_of_its_oxygens_on_Si": 0.46, "share_of_its_oxygens_on_Hf": 0.58}}, "Si_O_Si_bridges": 42, "oxygens_on_one_Si": 12, "O_O_bonds": 0}, "structure_from_the_learned_potentials": {"cell_angstrom": [10.5, 10.5, 30.0], "elements": "O O Si Si O O O O O Si O O O Si Si Si O O Si O Si O O Si O Si O Si O O O O O O O Si Si O Si O Si Si Si O O O Si Si O Si O O O O Si O O Si O O O O O O Si O O O O O Si O Hf O O O O Hf Hf Hf O O O O O Hf O Hf O Hf O O O O Hf Hf O O Hf O O O Hf Hf Hf O O O O Hf O O Hf O O Hf Hf O O O O O O O O Hf O Hf O O O O Hf O O O Hf Hf O Hf O O Hf O Ac La La O O O O O La La La O O O O La O O Ac O", "tags": "01011100010100111110101100111011011000000010000101000001101110110101001122121222111121212111222212121112122211222112112212211112111212212221121211111111111111111111", "positions_angstrom": [[4.548, 9.423, 6.451], [9.873, 3.596, 9.446], [1.286, 8.733, 9.06], [0.599, 2.657, 9.958], [7.492, 6.662, 17.139], [3.568, 0.386, 10.219], [8.358, 1.677, 8.621], [8.595, 7.397, 7.915], [8.01, 4.345, 7.727], [4.368, 6.726, 10.423], [7.079, 8.586, 5.962], [0.178, 1.799, 11.258], [4.397, 6.359, 8.838], [4.321, 5.8, 7.342], [3.177, 9.594, 11.082], [6.821, 5.174, 17.231], [9.277, 7.973, 10.814], [9.994, 3.374, 13.48], [7.327, 5.64, 11.105], [0.946, 1.65, 8.603], [9.327, 7.145, 9.369], [2.76, 8.645, 8.373], [5.986, 1.282, 9.861], [5.728, 3.261, 12.042], [8.089, 6.135, 5.735], [7.242, 4.876, 6.382], [3.386, 10.097, 12.603], [4.412, 1.686, 9.877], [5.662, 4.708, 16.276], [6.336, 0.711, 5.479], [4.139, 8.296, 10.81], [3.122, 5.923, 11.112], [6.229, 2.314, 7.519], [7.387, 1.939, 15.035], [5.004, 4.024, 13.234], [0.662, 1.818, 6.993], [0.393, 9.435, 6.386], [3.767, 2.085, 8.453], [6.037, 2.273, 5.921], [2.039, 2.406, 6.417], [8.977, 3.139, 8.19], [6.831, 1.205, 8.519], [10.234, 1.909, 12.86], [0.237, 0.528, 6.087], [6.647, 10.227, 7.898], [4.456, 2.57, 5.78], [3.451, 2.866, 7.036], [9.645, 7.018, 12.115], [1.895, 8.942, 5.944], [1.803, 5.071, 11.62], [9.952, 2.892, 6.908], [6.951, 3.549, 5.41], [3.434, 4.455, 7.318], [9.718, 8.455, 5.792], [8.378, 7.651, 6.327], [4.429, 2.806, 11.069], [1.656, 3.786, 10.569], [3.227, 8.516, 6.799], [8.856, 1.032, 12.987], [2.128, 4.625, 13.165], [0.964, 1.199, 13.685], [3.613, 6.975, 6.471], [6.317, 1.858, 12.603], [5.863, 6.401, 11.031], [6.135, 9.835, 6.401], [8.348, 5.889, 9.851], [0.512, 7.299, 9.237], [10.027, 7.729, 13.487], [0.296, 9.447, 7.999], [5.799, 5.492, 6.776], [7.361, 1.128, 13.631], [1.642, 9.255, 10.574], [1.424, 0.118, 23.061], [5.258, 8.872, 22.581], [0.706, 7.116, 21.022], [0.055, 0.122, 24.534], [2.723, 5.958, 16.544], [9.26, 1.867, 24.161], [1.423, 7.118, 23.06], [9.26, 8.866, 24.163], [6.433, 3.718, 20.962], [3.826, 10.344, 20.106], [4.016, 7.048, 20.169], [6.284, 8.839, 18.967], [5.304, 7.121, 24.54], [1.624, 7.311, 17.53], [8.115, 0.117, 24.589], [4.988, 5.323, 20.511], [2.535, 1.868, 22.777], [0.126, 5.244, 20.441], [6.36, 1.965, 18.99], [6.31, 0.143, 20.88], [0.056, 7.12, 24.534], [8.115, 3.618, 24.588], [4.008, 8.866, 24.165], [6.672, 7.118, 23.066], [4.322, 0.518, 15.077], [0.008, 5.374, 22.576], [2.349, 0.028, 18.612], [7.783, 1.868, 22.777], [8.879, 1.892, 18.881], [1.0, 1.521, 18.545], [7.813, 3.606, 19.474], [1.423, 3.618, 23.06], [5.01, 8.762, 20.503], [8.115, 7.117, 24.59], [5.304, 0.12, 24.538], [7.784, 5.369, 22.776], [0.447, 3.662, 16.355], [4.814, 1.8, 20.213], [7.786, 8.867, 22.778], [5.304, 3.62, 24.54], [4.007, 5.367, 24.166], [6.521, 7.072, 20.933], [1.257, 3.561, 20.841], [4.008, 1.866, 24.166], [7.638, 0.113, 19.255], [9.197, 0.166, 20.624], [0.009, 8.872, 22.577], [5.257, 5.372, 22.582], [3.984, 3.698, 20.009], [0.055, 3.619, 24.532], [2.863, 3.619, 24.588], [5.807, 7.918, 14.965], [3.775, 1.599, 18.336], [10.451, 1.83, 20.381], [8.788, 5.63, 19.591], [6.673, 0.117, 23.066], [3.231, 8.048, 14.256], [9.308, 3.519, 20.741], [1.126, 5.68, 18.727], [2.863, 0.117, 24.588], [4.745, 9.378, 14.105], [0.008, 1.873, 22.575], [2.537, 8.868, 22.773], [6.243, 5.304, 18.83], [9.26, 5.368, 24.162], [6.672, 3.618, 23.066], [5.257, 1.873, 22.582], [7.571, 7.179, 19.172], [1.234, 0.167, 20.88], [2.862, 7.118, 24.587], [10.499, 9.001, 20.509], [2.535, 5.368, 22.775], [1.129, 9.295, 14.607], [5.477, 2.03, 16.536], [2.314, 3.72, 17.747], [8.243, 6.14, 12.375], [2.361, 9.368, 16.95], [6.894, 4.076, 11.243], [1.338, 8.761, 19.08], [0.404, 5.964, 11.75], [3.127, 2.248, 13.698], [9.382, 1.826, 16.481], [7.909, 8.837, 15.754], [7.478, 0.118, 17.242], [6.777, 10.122, 13.867], [0.257, 7.348, 16.19], [3.458, 3.113, 15.712], [0.271, 5.144, 14.748], [7.87, 3.943, 17.393], [8.908, 8.629, 19.212], [4.286, 5.913, 14.685], [9.746, 10.22, 15.698]]}, "structure_after_r2SCAN": {"cell_angstrom": [10.5, 10.5, 30.0], "elements": "O O Si Si O O O O O Si O O O Si Si Si O O Si O Si O O Si O Si O Si O O O O O O O Si Si O Si O Si Si Si O O O Si Si O Si O O O O Si O O Si O O O O O O Si O O O O O Si O Hf O O O O Hf Hf Hf O O O O O Hf O Hf O Hf O O O O Hf Hf O O Hf O O O Hf Hf Hf O O O O Hf O O Hf O O Hf Hf O O O O O O O O Hf O Hf O O O O Hf O O O Hf Hf O Hf O O Hf O Ac La La O O O O O La La La O O O O La O O Ac O", "tags": "01011100010100111110101100111011011000000010000101000001101110110101001122121222111121212111222212121112122211222112112212211112111212212221121211111111111111111111", "positions_angstrom": [[4.548, 9.423, 6.451], [9.863, 3.574, 9.456], [1.286, 8.733, 9.06], [0.582, 2.61, 9.94], [7.224, 6.067, 16.938], [3.617, 0.239, 10.078], [8.358, 1.677, 8.621], [8.595, 7.397, 7.915], [8.01, 4.345, 7.727], [4.37, 6.642, 10.432], [7.079, 8.586, 5.962], [0.192, 1.65, 11.162], [4.397, 6.359, 8.838], [4.321, 5.8, 7.342], [3.187, 9.521, 11.026], [6.546, 4.593, 17.053], [9.259, 7.855, 10.847], [9.886, 3.149, 13.295], [7.31, 5.502, 11.04], [0.946, 1.65, 8.603], [9.323, 7.1, 9.372], [2.76, 8.645, 8.373], [5.98, 1.267, 9.843], [5.745, 3.073, 11.978], [8.089, 6.135, 5.735], [7.242, 4.876, 6.382], [3.362, 10.058, 12.522], [4.394, 1.6, 9.847], [5.358, 4.174, 16.123], [6.336, 0.711, 5.479], [4.138, 8.209, 10.813], [3.14, 5.809, 11.101], [6.229, 2.314, 7.519], [7.266, 1.453, 14.874], [5.059, 3.779, 13.218], [0.662, 1.818, 6.993], [0.393, 9.435, 6.386], [3.767, 2.085, 8.453], [6.037, 2.273, 5.921], [2.039, 2.406, 6.417], [8.977, 3.139, 8.19], [6.831, 1.205, 8.519], [10.182, 1.681, 12.742], [0.237, 0.528, 6.087], [6.647, 10.227, 7.898], [4.456, 2.57, 5.78], [3.451, 2.866, 7.036], [9.629, 6.826, 12.094], [1.895, 8.942, 5.944], [1.816, 4.947, 11.58], [9.952, 2.892, 6.908], [6.951, 3.549, 5.41], [3.434, 4.455, 7.318], [9.718, 8.455, 5.792], [8.378, 7.651, 6.327], [4.367, 2.663, 11.077], [1.673, 3.701, 10.503], [3.227, 8.516, 6.799], [8.848, 0.745, 12.824], [2.124, 4.406, 13.082], [0.906, 0.979, 13.577], [3.613, 6.975, 6.471], [6.367, 1.654, 12.419], [5.868, 6.306, 11.012], [6.135, 9.835, 6.401], [8.327, 5.832, 9.796], [0.512, 7.299, 9.237], [9.951, 7.496, 13.498], [0.296, 9.447, 7.999], [5.799, 5.492, 6.776], [7.326, 0.774, 13.408], [1.632, 9.233, 10.568], [1.044, -0.496, 22.83], [4.879, 8.258, 22.351], [0.386, 6.519, 20.798], [-0.324, -0.492, 24.303], [2.217, 5.503, 16.131], [8.881, 1.254, 23.93], [1.043, 6.504, 22.829], [8.881, 8.252, 23.933], [6.07, 3.077, 20.737], [3.502, 9.737, 19.925], [3.705, 6.45, 19.862], [5.98, 8.253, 18.744], [4.924, 6.507, 24.309], [1.251, 6.784, 17.351], [7.736, -0.496, 24.359], [4.655, 4.736, 20.279], [2.156, 1.254, 22.546], [-0.188, 4.661, 20.205], [6.081, 1.335, 18.78], [5.977, -0.471, 20.666], [-0.324, 6.507, 24.304], [7.736, 3.005, 24.357], [3.628, 8.253, 23.934], [6.292, 6.504, 22.835], [4.288, 0.051, 14.959], [-0.372, 4.76, 22.346], [2.061, -0.54, 18.436], [7.404, 1.254, 22.547], [8.587, 1.338, 18.708], [0.712, 0.958, 18.327], [7.506, 3.023, 19.298], [1.043, 3.004, 22.83], [4.693, 8.159, 20.262], [7.735, 6.503, 24.36], [4.924, -0.494, 24.308], [7.405, 4.755, 22.546], [0.224, 3.141, 16.211], [4.523, 1.205, 20.0], [7.406, 8.254, 22.547], [4.924, 3.006, 24.309], [3.628, 4.754, 23.935], [6.176, 6.47, 20.711], [0.924, 2.958, 20.61], [3.629, 1.253, 23.936], [7.349, -0.492, 19.02], [8.874, -0.433, 20.397], [-0.371, 8.259, 22.347], [4.878, 4.759, 22.352], [3.669, 3.115, 19.774], [-0.324, 3.006, 24.302], [2.483, 3.005, 24.357], [5.792, 7.587, 14.805], [3.493, 1.006, 18.166], [10.129, 1.25, 20.159], [8.479, 5.042, 19.386], [6.293, -0.497, 22.836], [3.235, 7.763, 13.872], [8.977, 2.938, 20.575], [0.863, 5.109, 18.528], [2.484, -0.496, 24.358], [4.814, 9.03, 13.882], [-0.372, 1.259, 22.344], [2.157, 8.255, 22.543], [5.953, 4.714, 18.639], [8.88, 4.754, 23.932], [6.292, 3.005, 22.835], [4.877, 1.26, 22.351], [7.247, 6.594, 18.945], [0.898, -0.422, 20.66], [2.483, 6.504, 24.356], [10.164, 8.405, 20.287], [2.156, 4.755, 22.545], [1.205, 9.068, 14.419], [5.33, 1.532, 16.375], [2.062, 3.119, 17.58], [8.243, 5.923, 12.321], [2.155, 8.777, 16.788], [6.838, 3.943, 11.117], [1.0, 8.213, 18.866], [0.42, 5.838, 11.686], [3.082, 1.959, 13.526], [9.204, 1.32, 16.343], [8.043, 8.25, 15.509], [7.376, -0.515, 17.036], [6.746, 9.76, 13.452], [-0.252, 6.844, 16.184], [3.256, 2.568, 15.603], [0.199, 4.783, 14.712], [7.562, 3.337, 17.212], [8.602, 8.006, 19.013], [4.15, 5.631, 14.56], [9.723, 9.792, 15.514]]}, "run_times": ["melt and quench of 2 cells with the learned potential PET-MAD, 64 runs (164 atoms): 1,995 to 6,386 s each on 4 vCPUs (AMD EPYC, Intel Xeon).", "r²SCAN relaxation, 128 runs (164 atoms): 280 to 3,078 s each on 16 vCPUs (AMD EPYC, Intel Xeon).", "HSE06 single point, 4 runs (164 atoms): 790 to 1,304 s each on 16 vCPUs (AMD EPYC, Intel Xeon)."]}